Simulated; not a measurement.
{"formula": "Nb2NiP", "space_group": "P2_1/m", "property": "Bader charges", "method": {"name": "r²SCAN, with Bader's analysis of the density", "program": "our DFT code", "known_error": "In our tests on over 100 crystals, our DFT code's and VASP's mean charges of an element differed by 0.01 e in the median, and by about 0.3 e at most, in perchlorates, where our DFT code's match a calculation with all the electrons."}, "notes": ["A Bader charge is not an oxidation state: in a salt it's usually smaller, and in an alloy it also counts how the atoms share the space.", "Our own script averages the atoms' charges, and gives any maximum of the density on a bond between two like atoms of a non-metal or metalloid to those atoms.", "Electrons between the atoms, as in an electride, count as an atom's unless the density has a maximum there."], "structure": {"cell": {"a": 5.009, "b": 3.507, "c": 7.008, "beta": 110.08}, "sites": [["Nb", "2e", 0.1914, 0.25, 0.4255], ["Nb", "2e", 0.1985, 0.25, 0.9241], ["Ni", "2e", 0.6401, 0.25, 0.7829], ["P", "2e", 0.6396, 0.25, 0.2841]], "relaxed_in": "r²SCAN", "starting_structure": "a calculated one from the Alexandria database"}, "values": {"mean_charges_e": {"Nb": 1.11, "Ni": -0.89, "P": -1.33}, "mean_basin_volumes_Å3": {"Nb": 14.2, "Ni": 13.3, "P": 16.1}}, "ground_state": {"method": "r²SCAN", "program": "our DFT code", "energy_above_hull_meV_per_atom": 0, "magnetic_order": "none"}, "run_times": {"this_property": ["Our DFT code, r²SCAN single point with Bader charges (8 atoms, 756 k-points): 15 s on 16 vCPUs (AMD EPYC)."]}}